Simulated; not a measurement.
{"formula": "Ga2AlSb3", "space_group": "I-4m2", "property": "second-order optical susceptibility", "method": {"name": "r²SCAN perturbation theory to third order, for the electrons at low frequency with the ions held, on the structure from r²SCAN+rVV10", "program": "The DFT code, with our own scripts for the figures over directions", "known_error": "In our tests on CdTe, ZnGeP₂, GaAs and ZnO, whose gaps in r²SCAN are under 1.5 eV, the largest entries were 1.2, 1.2, 1.35 and 3.2 times those measured with infrared light (ZnO's by Zu et al., arXiv:2304.14532), and a smaller entry was far rougher."}, "notes": ["The response has local fields but no excitons, and keeps r²SCAN's own gap, which is about 0.9 eV on its k-mesh, though a mesh can miss the band edges.", "d is half of χ⁽²⁾, in Voigt's notation with x, y and z along a, b and c. Symmetry, and Kleinman's at low frequency, gives the entries that aren't listed, and all change sign in the inverted crystal.", "A powder's d is Kurtz and Perry's root mean square over orientations, which ignores phase matching. The largest d is a size, without its sign.", "The values leave out spin–orbit coupling.", "The remaining notes are on the crystal's structure and ground state.", "Without spin–orbit coupling, a narrow gap in r²SCAN+rVV10 of a compound of Sb, Te, Hg or Tl can be too wide as well as too narrow.", "With spin–orbit coupling a gap in r²SCAN+rVV10 is usually too narrow, so it needn't be nearer the real one than the gap without."], "structure": {"cell": {"a": 4.329, "c": 18.37}, "sites": [["Ga", "4e", 0, 0, 0.3328], ["Al", "2a", 0, 0, 0], ["Sb", "2c", 0, 0.5, 0.25], ["Sb", "4f", 0, 0.5, 0.584]], "relaxed_in": "r²SCAN+rVV10", "starting_structure": "a guess, made by putting other elements into another crystal's structure, and relaxing or resizing it with learned potentials"}, "values": {"powder_d_pm_per_V": 165, "largest_d_with_pump_and_harmonic_polarised_alike_pm_per_V": 226, "light_polarised_for_that_d": "at θ = 55° from z and φ = 0° from x", "d_pm_per_V": {"d31": 196}, "refractive_indices_for_light_polarised": {"across c": 3.629, "along c": 3.622}, "miller_ratio_pm_per_V": 0.092}, "ground_state": {"method": "r²SCAN+rVV10", "program": "dft", "energy_above_hull_meV_per_atom": 3, "magnetic_order": "none"}, "notes_on_the_results": {"notes": ["Miller's ratio is the powder's d over the cube of the mean linear susceptibility. The run bounds its own numerical error at 0.05 pm/V in an entry of d."]}, "run_times": {"this_property": ["r²SCAN DFPT Raman tensors and χ⁽²⁾ with their ground state (6 atoms, 64 k-points, 512-point k-mesh for the density and further k-points of its own for the field's response): 9.2 min on 16 vCPUs (AMD EPYC)."]}}